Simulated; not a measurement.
{"formula": "Ba2BiRuO6", "space_group": "P6_3/mmc", "property": "relaxed structure and formation energy", "method": {"name": "r²SCAN", "program": "dft", "known_error": "On oxides and halides in our tests, it missed measured formation enthalpies by 0.07 eV per atom and volumes by 1% on average. Its competing phases and elements may have used any of our builds. Put on one zero, their energies agreed within 0.13 meV per atom in nine of ten, but about one magnetic run in fifty ended in another state."}, "notes": ["A learned potential took the relaxation's first steps, and DFT finished it. No distortion of lower symmetry was looked for, except any that an order of spins or orbitals brings, so the crystal may be unstable against one.", "The values with spin–orbit coupling rest on a further run, with no atom moved and the spins started along c. All the others leave it out. In our tests on four compounds of Pb, formation energies lay 0.12 eV per atom below measured enthalpies on average without the coupling, and 0.03 below with it.", "The hull is built from a list of measured and predicted phases of these elements, in the same method. Most of those were relaxed by a learned potential and then loosely by DFT, which in a few left the potential's cell as it was.", "In our tests the cohesive energies of 22 transition metals missed by 0.4 eV per atom on average, and a compound carries its elements' errors in proportion.", "Without spin–orbit coupling, which lowers free atoms of Tl, Pb, Bi and Po, the cohesive energy is too high.", "A label such as Ba1 counts that element's sites, in the structure's order.", "The formation energy is relative to bcc Ba, rhombohedral Bi, hcp Ru and O₂ molecules.", "A real form can lie above another if it is made at high pressure or temperature. DFT can also misrank two forms, as r²SCAN puts rutile above anatase, and hcp Co above bcc.", "Its gap is called direct or indirect in the zone of the magnetic cell, which is twice as large as the crystal's primitive cell and folds its bands.", "The magnetic orders were compared without spin–orbit coupling, which is strong on Ru, and can change which is lowest.", "r²SCAN can choose the wrong magnetic order, or give one to a crystal that really has none."], "caution": "Some of these results are doubtful; see the notes after them.", "values": {"formation_energy_eV_per_atom": -2.02, "energy_above_hull_meV_per_atom": 26, "cohesive_energy_eV_per_atom": 4.99, "band_gap_eV": 0.25, "gap_is_direct": true, "least_direct_gap_eV": 0.25, "density_g_per_cm3": 7.03, "volume_Å3_per_atom": 16.09, "magnetic_order": "antiferromagnetic", "kind_of_order_is_decided_in_this_method": true, "net_moment_μB_per_formula_unit": 0.0, "formation_energy_with_spin_orbit_eV_per_atom": -1.973, "band_gap_with_spin_orbit_eV": 0.25, "dimensions_of_bonding": 3, "is_polar": false, "nearest_neighbours_Å": {"Ru–O": 1.88, "Bi–O": 2.14, "Ba–O": 2.87}, "neighbours": {"Ba1 and Ba3": "12 O at 2.87 to 3.37 Å [BaO₁₂ cuboctahedron]", "Ba2": "12 O (6 at 3.00 and 6 at 3.04 Å) [BaO₁₂ anticuboctahedron]", "Bi": "6 O (3 at 2.14 and 3 at 2.43 Å)", "Ru": "6 O (3 at 1.88 and 3 at 2.06 Å) and 1 Ru at 2.58 Å [RuO₆ octahedron, angles 85 to 94°]", "O1": "2 Bi at 2.14 Å (180° apart) and 4 Ba (2 at 3.04 and 2 at 3.37 Å)", "O2": "2 Ru at 2.06 Å (77° apart) and 4 Ba (2 at 2.87 and 2 at 3.04 Å)", "O3": "1 Ru at 1.88 Å, 1 Bi at 2.43 Å (Ru–O–Bi 175°) and 4 Ba (1 at 3.00, 2 at 3.05 and 1 at 3.15 Å)"}, "shortest_distances_of_other_pairs_Å": {"Ba–Ru": 3.61, "Ba–Bi": 3.72}, "lowest_mixture_of_other_formulas": [{"formula": "BaBi2O4", "space_group": "C2/m", "share_of_atoms": 0.35, "formation_energy_eV_per_atom": -1.831, "structure_is_by_analogy": true}, {"formula": "Ba5Ru3O12", "space_group": "Pnma", "share_of_atoms": 0.333, "formation_energy_eV_per_atom": -2.221, "structure_is_by_analogy": true}, {"formula": "Ba4Ru3O12", "space_group": "R-3m", "share_of_atoms": 0.317, "formation_energy_eV_per_atom": -2.063, "structure_is_from": "our own calculations"}], "energy_above_that_mixture_meV_per_atom": 15}, "measured": ["Measured on Ba2BiRuO6 (Cmcm): volume 15.85 Å³/atom (293 K, diffraction)."], "structure": {"cell": {"a": 6.074, "c": 20.141}, "sites": [["Ba", "2a", 0, 0, 0], ["Ba", "2c", "1/3", "2/3", 0.25], ["Ba", "4f", "1/3", "2/3", 0.643], ["Bi", "4f", "1/3", "2/3", 0.0613], ["Ru", "4e", 0, 0, 0.1859], ["O", "6g", 0.5, 0, 0], ["O", "6h", 0.8468, 0.6936, 0.25], ["O", "12k", 0.1506, 0.3012, 0.1354]], "relaxed_in": "r²SCAN", "before_relaxation": {"source": "a calculated one from the Materials Project", "space_group": "P6_3/mmc", "cell": {"a": 6.135, "c": 20.6}, "sites": [["Ba", "2a", 0, 0, 0], ["Ba", "2c", "1/3", "2/3", 0.25], ["Ba", "4f", "1/3", "2/3", 0.6446], ["Bi", "4f", "1/3", "2/3", 0.0611], ["Ru", "4e", 0, 0, 0.1833], ["O", "6g", 0.5, 0, 0], ["O", "6h", 0.8476, 0.6952, 0.25], ["O", "12k", 0.1584, 0.3168, 0.1366]]}}, "notes_on_the_results": {"notes": ["Through its 12 O, Ba1 shares faces with 6 Ba, 6 Bi and 2 Ru, and corners with 12 Ba. Through its 12 O, Ba2 shares faces with 6 Ba, 2 Bi and 6 Ru, and corners with 12 Ba. Through its 12 O, Ba3 shares faces with 7 Ba, 4 Bi and 3 Ru, and corners with 9 Ba and 3 Ru. Through its 6 O, Bi shares faces with 8 Ba, and corners with 3 Bi (Bi–O–Bi 180°) and 3 Ru. Through its 6 O, Ru shares faces with 7 Ba and 1 Ru, and corners with 3 Ba and 3 Bi.", "The crystal lies 26 meV per atom above another structure of this formula, one from our own calculations in space group R-3. That structure has a formation energy of −2.046 eV per atom and 15.2 Å³ per atom, and is listed with 10 atoms in its primitive cell. On its own mesh of k-points, that structure's gap is 1.1 eV in r²SCAN (a full calculation may find another magnetic order, and a gap that differs by about 1 eV).", "The relaxed crystal is itself among the listed phases, one from the Materials Project, and the Materials Project or the COD lists a sample in its space group.", "Spin–orbit coupling changes the gap by at most a third, and on average narrows the direct gaps by under a third of the least one, so the bands are taken not to be inverted by it. Its band edges weren't searched for again with spin–orbit coupling, so its gap with that may be too wide.", "Without a U, the gap in r²SCAN of a compound with moments on an open d shell can be several times too narrow."]}, "run_times": {"relaxation_and_ground_state": ["The learned potential PET-MAD, first guess at the structure, which DFT may not use (40 atoms): 17 s on 4 vCPUs (AMD EPYC).", "r²SCAN single point, 11 runs (spin-polarised): from 12 s (40 atoms, 32 k-points) to 2.6 min (80 atoms, 36 k-points, light settings) on 16 vCPUs, summing to 12 min.", "r²SCAN single point, 5 runs (40 atoms, 50 k-points, light settings): from 26 s to 53 s (spin-polarised) on 4 vCPUs, summing to 3.5 min.", "r²SCAN single point (40 atoms, 72 k-points, spin-polarised): 4 s on one H100 GPU.", "r²SCAN relaxation (40 atoms, 72 k-points, spin-polarised, 9 steps): 6 s on one H100 GPU.", "r²SCAN relaxation, 4 runs (spin-polarised): from 51 s (40 atoms, 72 k-points, 10 steps) to 2.7 min (80 atoms, 30 k-points, 8 steps) on 16 vCPUs, summing to 7.2 min.", "r²SCAN single point, 2 runs (40 atoms, spin-polarised): 35 s (32 k-points) and 66 s (192 k-points) on 4 vCPUs.", "r²SCAN relaxation (40 atoms, 72 k-points, spin-polarised, 7 steps): 2.9 min on 4 vCPUs (Intel Xeon 6975P-C).", "r²SCAN single point with band energies (80 atoms, 36 k-points, bands at 86 k-points, spin-polarised): 4.9 min on 16 vCPUs (AMD EPYC).", "r²SCAN single point with band energies (80 atoms, 36 k-points, bands at 7 k-points, spin-polarised): 5 s on one H100 GPU.", "r²SCAN single point with band energies (80 atoms, 12 k-points, bands at 12 k-points, spin-polarised): 5 s on one H100 GPU.", "r²SCAN+SOC single point with band energies (80 atoms, 12 k-points, bands at 12 k-points): 71 s on one H100 GPU.", "Together these used 7.1 vCPU-hours and 92 s of an H100."]}}